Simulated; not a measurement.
{"material": "amorphous Sn₇₉In₂₁ oxide", "family": "amorphous oxide semiconductors", "design": {"base": "Sn", "second": "In", "second_percent": 21, "third": null, "third_percent": 0, "fourth": null, "fourth_percent": 0}, "nominal_atomic_percent": {"In": 7.25, "O": 65.46, "Sn": 27.29}, "method": "One cell of this glass, which learned potentials quenched from the melt and DFT then relaxed. One cell's values scatter about the glass's. Springs kept the hot anions from pairing. So fast a quench leaves more disorder than a real glass has, and the composition may really crystallise or unmix. VASP then calculated the cells in r²SCAN+rVV10 at one k-point, without spin. A cell counts as relaxed if no force is over 0.15 eV/Å. A learned potential proposes how the ions follow a strain or a field, and directions in which it slides are pinned. That can leave one cell's modulus a fifth too high. The moduli are Voigt's averages, an upper bound. Neighbours are counted within 1.32 times the cation's usual distance to its three nearest anions, and their means are over the cations. The mean bond length averages each kind of bond's median. The formation energy is from the elements' crystals and molecules, whose runs had their own cutoff and k-meshes, with no correction. The electrons' responses are plain r²SCAN's. ε∞ is from our DFT code, by perturbation theory on a 3×3×3 mesh, with the cells as VASP had relaxed them. The ions' part of κ is VASP's, with Born charges from a finite field at one k-point. The spectrum is VASP's, of independent electrons on a 3×3×3 mesh, with the empty bands raised by HSE06's shift. Tauc's line is fitted where α is 30,000 to 200,000 per cm, and no gap is given where it ends well below the cells' lowest transitions. The index is at 633 nm, from our DFT code's ε∞, with that spectrum's dispersion.", "check_against_measurements": {"summary": "Against measurements on dense films and bulk glasses of oxides and oxynitrides, this method's mean error, and its root-mean-square error in a change, were: density 1% low and 5% (45 cases); Young's modulus 18% low and 21% (29 cases); index 1% high and 3% (34 cases); dielectric constant κ 3% low and 37% (76 cases); Tauc gap 13% low and 23% (31 cases, and 1 with no value). Over amorphous materials of all sorts, they were 1% high and 2% for 50 bond lengths, and 1% high and 13% for 53 coordination numbers. No formation energy or thermal conductivity was compared. Those cases had ε∞ from VASP's finite field at one k-point, so the index and κ with our DFT code's ε∞ haven't been compared with measurements.", "properties": {"density": {"bar": "met", "least_change_taken_as_resolved": "12%"}, "Young's modulus": {"bar": "missed, with an error in a change of 21% (23% among films), against a bar of 11% and 64% for predicting no change", "least_change_taken_as_resolved": "26%"}, "refractive index": {"bar": "missed, with an error in a change of 4.1% among films, against a bar of 3.5% and 19% for predicting no change", "least_change_taken_as_resolved": "7%"}, "dielectric constant κ": {"bar": "missed, with an error in a change of 37% (45% among films), against a bar of 15% and 90% for predicting no change", "least_change_taken_as_resolved": "57%"}, "mean bond length": {"bar": "missed, with an error in a change of 2.7% among films, against a bar of 2% and 22% for predicting no change", "least_change_taken_as_resolved": "4%"}, "mean coordination number": {"bar": "missed, with an error in a change of 13% (15% among films), against a bar of 10% and 69% for predicting no change", "least_change_taken_as_resolved": "17%"}}}, "atoms_in_the_cell": {"In": 6, "O": 63, "Sn": 27}, "density_g_per_cm3": 6.669, "youngs_modulus_gpa": 120.04, "mean_coordination": 5.848, "mean_bond_length_angstrom": 2.085, "formation_energy_ev_per_atom": -1.76, "static_dielectric_constant": 16.337, "refractive_index": 2.156, "tauc_gap_ev": 2.019, "bulk_modulus_gpa": 129.19, "shear_modulus_gpa": 44.62, "electronic_dielectric_constant": 4.401, "hse06_gap_between_levels_at_gamma_ev": 1.789, "failures": [], "structure_from_the_learned_potential": {"cubic_cell_side_angstrom": 10.711, "positions_angstrom": {"In": [[5.79, 0.086, 10.619], [8.444, 10.317, 4.72], [5.918, 1.215, 2.777], [9.196, 6.27, 5.066], [4.052, 5.501, 6.65], [0.869, 2.424, 3.776]], "O": [[2.496, 6.232, 5.43], [5.463, 4.979, 2.356], [4.012, 1.395, 9.906], [4.852, 7.09, 8.188], [7.301, 10.209, 2.986], [5.454, 4.439, 7.83], [8.319, 6.656, 6.979], [7.009, 2.794, 3.571], [8.22, 6.591, 1.357], [10.443, 9.111, 6.563], [4.458, 10.512, 1.632], [10.313, 4.18, 6.717], [7.869, 5.316, 3.635], [2.298, 4.006, 3.46], [6.098, 3.594, 10.384], [1.859, 1.756, 5.472], [0.385, 5.364, 1.651], [3.306, 3.111, 7.559], [10.375, 4.777, 4.093], [7.515, 4.154, 6.013], [3.763, 4.831, 10.556], [8.321, 3.918, 1.051], [5.652, 6.266, 5.284], [6.955, 9.037, 0.233], [8.198, 8.045, 4.098], [2.553, 5.559, 8.289], [1.3, 7.324, 10.472], [7.661, 9.049, 8.159], [10.306, 5.008, 9.906], [9.536, 2.428, 4.65], [2.293, 8.984, 2.088], [6.906, 6.001, 9.668], [1.764, 0.471, 7.836], [7.053, 1.282, 0.985], [4.196, 8.594, 3.914], [2.022, 0.917, 2.783], [6.052, 7.693, 2.476], [2.91, 9.283, 10.081], [0.325, 7.306, 4.474], [4.438, 0.87, 4.361], [0.28, 6.791, 7.548], [4.524, 3.798, 5.183], [2.62, 8.402, 7.683], [10.055, 8.522, 1.42], [4.404, 2.492, 1.893], [5.285, 9.663, 8.866], [2.107, 9.637, 5.385], [4.633, 7.404, 0.093], [10.317, 2.643, 2.152], [6.863, 1.094, 9.007], [10.068, 1.219, 7.345], [10.4, 0.045, 4.394], [1.031, 3.009, 9.222], [1.32, 0.561, 0.187], [3.004, 6.266, 2.363], [4.576, 0.562, 7.073], [10.561, 9.749, 9.394], [2.08, 3.097, 0.956], [8.278, 3.452, 8.461], [9.015, 7.408, 9.743], [9.686, 1.929, 10.387], [6.573, 9.51, 5.689], [7.662, 1.078, 6.161]], "Sn": [[0.652, 0.205, 6.101], [0.301, 1.06, 9.145], [6.117, 8.036, 4.482], [4.355, 3.43, 9.254], [3.016, 1.289, 1.04], [3.38, 10.203, 8.363], [7.769, 2.451, 10.233], [9.58, 8.266, 8.146], [1.352, 5.784, 3.573], [0.68, 4.806, 8.19], [6.202, 4.483, 4.366], [8.909, 2.714, 6.539], [1.045, 9.265, 0.376], [0.205, 3.513, 0.436], [6.781, 5.215, 0.849], [10.119, 6.635, 0.452], [6.564, 10.636, 7.396], [3.802, 2.072, 5.92], [8.873, 3.622, 3.121], [3.117, 7.192, 9.383], [4.075, 7.956, 1.927], [6.341, 7.914, 9.364], [7.944, 8.533, 1.945], [3.031, 10.217, 3.707], [7.325, 5.112, 7.831], [3.541, 4.324, 1.809], [1.42, 7.794, 6.145]]}}, "structure_relaxed_by_dft": {"cubic_cell_side_angstrom": 10.687, "positions_angstrom": {"In": [[5.777, 0.083, 10.59], [8.45, 10.281, 4.721], [5.914, 1.205, 2.776], [9.187, 6.264, 5.062], [4.039, 5.491, 6.628], [0.861, 2.413, 3.762]], "O": [[2.49, 6.219, 5.408], [5.443, 4.966, 2.36], [3.991, 1.374, 9.874], [4.858, 7.062, 8.169], [7.311, 10.201, 2.978], [5.429, 4.408, 7.807], [8.291, 6.646, 6.969], [6.995, 2.791, 3.553], [8.2, 6.579, 1.357], [10.4, 9.101, 6.526], [4.452, 10.453, 1.637], [10.277, 4.178, 6.69], [7.85, 5.312, 3.636], [2.295, 4.0, 3.452], [6.063, 3.583, 10.366], [1.859, 1.752, 5.457], [0.395, 5.35, 1.634], [3.275, 3.086, 7.546], [10.358, 4.78, 4.074], [7.473, 4.133, 6.003], [3.741, 4.853, 10.525], [8.294, 3.919, 1.045], [5.638, 6.245, 5.282], [6.947, 9.022, 0.237], [8.189, 8.032, 4.1], [2.547, 5.533, 8.261], [1.292, 7.299, 10.436], [7.655, 9.047, 8.136], [10.27, 4.998, 9.872], [9.508, 2.43, 4.639], [2.273, 8.959, 2.098], [6.887, 5.977, 9.65], [1.759, 0.46, 7.828], [7.041, 1.277, 0.984], [4.184, 8.569, 3.926], [2.028, 0.92, 2.779], [6.045, 7.682, 2.476], [2.913, 9.257, 10.081], [0.331, 7.312, 4.451], [4.432, 0.867, 4.352], [0.273, 6.777, 7.518], [4.507, 3.787, 5.17], [2.624, 8.365, 7.681], [10.033, 8.508, 1.414], [4.402, 2.481, 1.881], [5.277, 9.624, 8.841], [2.117, 9.618, 5.396], [4.649, 7.381, 0.103], [10.292, 2.632, 2.133], [6.829, 1.106, 8.975], [10.044, 1.224, 7.332], [10.403, 0.055, 4.362], [1.037, 3.001, 9.194], [1.307, 0.557, 0.196], [3.003, 6.274, 2.346], [4.559, 0.551, 7.049], [10.545, 9.716, 9.367], [2.087, 3.093, 0.939], [8.253, 3.45, 8.446], [8.976, 7.39, 9.711], [9.658, 1.928, 10.354], [6.543, 9.483, 5.683], [7.647, 1.07, 6.145]], "Sn": [[0.651, 0.213, 6.088], [0.298, 1.054, 9.129], [6.102, 8.006, 4.483], [4.32, 3.425, 9.237], [3.01, 1.278, 1.037], [3.373, 10.168, 8.354], [7.742, 2.449, 10.211], [9.558, 8.254, 8.12], [1.358, 5.784, 3.554], [0.673, 4.79, 8.164], [6.183, 4.469, 4.354], [8.876, 2.708, 6.524], [1.044, 9.237, 0.385], [0.206, 3.508, 0.428], [6.748, 5.211, 0.849], [10.087, 6.616, 0.446], [6.539, 10.613, 7.373], [3.794, 2.065, 5.908], [8.853, 3.621, 3.109], [3.129, 7.142, 9.38], [4.077, 7.973, 1.919], [6.356, 7.896, 9.342], [7.935, 8.52, 1.95], [3.021, 10.192, 3.711], [7.293, 5.101, 7.813], [3.527, 4.319, 1.808], [1.423, 7.781, 6.13]]}}, "run_times": ["melt and quench on the learned potential PET-MAD-S 1.6 (104 atoms): 4,883 s on 16 vCPUs (Intel Xeon).", "r²SCAN response to a field in our DFT code, 4 runs (96 to 101 atoms): 27 to 35 s each on one H100."]}